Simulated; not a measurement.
{"formula": "Mg4Rh2GaAl", "space_group": "P-6m2", "property": "orbital make-up of the electronic states", "method": {"name": "r²SCAN, with Löwdin's projections of the states", "program": "our DFT code", "known_error": "In our tests on 61 crystals, our DFT code and VASP agreed within 0.05 eV on a centre and 1 point on a share nine times in ten, but another choice of orbitals often changes a share by 10 to 60% of itself, and typically moves a centre by 0.1 eV, or by 0.3 for an early metal's d and 0.7 for a metal's p."}, "notes": ["Our DFT code projects the states on free atoms' orbitals, made orthogonal by Löwdin's method, and our own script averages over energy, so counts and shares are approximate.", "A shell's centre is the mean energy of the middle 80% of its filled states, over all its element's atoms, and its marks are the means around their 10% and 90% points. Its count includes its share of the bonds, so a formally empty shell has one too.", "Energies are from the Fermi level, and states are counted down to −12 eV, or −17 for Ga 4s, Ga 4p and Al 3p. A shell may have gaps between its marks, so its centre is a mean and needn't be a level. Weight in a distant band can pull a mark far out, and the centre too.", "Densities of states are of both spins, and are converged to about 5%, except beside narrow peaks and in dips. Those at the Fermi level are averaged over about 0.1 eV, so beside a steep edge they take in its tail.", "The rest of the states lies in shells that aren't named, such as most elements' outer s, or in no orbital, as between the atoms. Most metals' empty p shells aren't projected on, so their neighbours' counts and shares take in part of that weight."], "values": {"filled_shells": {"Rh 4d": {"electrons_per_atom": 8.8, "centre_eV": -2.47, "lower_mark_eV": -3.9, "upper_mark_eV": -1.3}, "Ga 4s": {"electrons_per_atom": 1.4, "centre_eV": -6.62, "lower_mark_eV": -8.2, "upper_mark_eV": -2.4}, "Ga 4p": {"electrons_per_atom": 2.8, "centre_eV": -2.87, "lower_mark_eV": -5.0, "upper_mark_eV": -0.3}, "Al 3p": {"electrons_per_atom": 2.7, "centre_eV": -2.82, "lower_mark_eV": -5.2, "upper_mark_eV": -0.3}}, "states_at_the_fermi_level_per_eV_per_atom": 0.58, "mean_states_per_eV_per_atom_in_ranges_from_the_fermi_level": {"−1.5 to 0 eV": 0.43, "−0.3 to 0 eV": 0.52, "0 to 0.3 eV": 0.52, "0 to 1.5 eV": 0.27}, "shares_at_the_fermi_level_percent": {"Rh 4d": 24, "Al 3p": 21, "Ga 4p": 20, "Ga 4s": 1, "the rest": 33}, "states_at_the_fermi_level_per_eV_per_atom_of_its_element": {"Rh 4d": 0.56, "Ga 4s": 0.067, "Ga 4p": 0.91, "Al 3p": 0.97}}, "structure": {"cell": {"a": 4.323, "c": 8.643}, "sites": [["Mg", "2g", 0, 0, 0.3318], ["Mg", "2h", "1/3", "2/3", 0.1676], ["Rh", "1a", 0, 0, 0], ["Rh", "1d", "1/3", "2/3", 0.5], ["Ga", "1e", "2/3", "1/3", 0], ["Al", "1f", "2/3", "1/3", 0.5]], "relaxed_in": "r²SCAN", "starting_structure": "a calculated one from the Open Quantum Materials Database"}, "ground_state": {"method": "r²SCAN", "program": "our DFT code", "energy_above_hull_meV_per_atom": 62, "magnetic_order": "none"}, "notes_on_the_results": {"notes": ["Within 1.5 eV of the Fermi level the density of states, per eV and atom and averaged over about 0.1 eV, is highest (0.59) at +0.05 eV. Within 1.5 eV of the Fermi level it is lowest (0.17) at +1.15 eV."]}, "run_times": {"this_property": ["Our DFT code, r²SCAN single point with density of states (8 atoms, 400 k-points, 2,592-point k-mesh for the density of states): 46 s on 4 vCPUs (AMD EPYC)."]}}